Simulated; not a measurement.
{"formula": "Sr2Ag2Sn", "space_group": "C2/c", "property": "orbital make-up of the electronic states", "method": {"name": "r²SCAN, with Löwdin's projections of the states", "program": "our DFT code", "known_error": "In our tests on 61 crystals, our DFT code and VASP agreed within 0.05 eV on a centre and 1 point on a share nine times in ten, but another choice of orbitals often changes a share by 10 to 60% of itself, and typically moves a centre by 0.1 eV, or by 0.3 for an early metal's d and 0.7 for a metal's p."}, "notes": ["Our DFT code projects the states on free atoms' orbitals, made orthogonal by Löwdin's method, and our own script averages over energy, so counts and shares are approximate.", "A shell's centre is the mean energy of the middle 80% of its filled states, over all its element's atoms, and its marks are the means around their 10% and 90% points. Its count includes its share of the bonds, so a formally empty shell has one too.", "Energies are from the Fermi level, and states are counted down to −12 eV, or −17 for Sn 5s and Sn 5p. A shell may have gaps between its marks, so its centre is a mean and needn't be a level. Weight in a distant band can pull a mark far out, and the centre too.", "Densities of states are of both spins, and are converged to about 5%, except beside narrow peaks and in dips. Those at the Fermi level are averaged over about 0.1 eV, so beside a steep edge they take in its tail.", "The rest of the states lies in shells that aren't named, such as most elements' outer s, or in no orbital, as between the atoms. Most metals' empty p shells aren't projected on, so their neighbours' counts and shares take in part of that weight.", "The empty d shell of Sr is projected on for the shares, and not for the counts.", "The d shell of Sr is wide enough to take in part of the neighbours' states, so its weight at the Fermi level can be too high.", "These states are calculated without spin–orbit coupling, which would split Sn 5p."], "structure": {"cell": {"a": 10.635, "b": 6.08, "c": 8.901, "beta": 104.94}, "sites": [["Sr", "8f", 0.1506, 0.1449, 0.1507], ["Ag", "8f", 0.1357, 0.3661, 0.4955], ["Sn", "4e", 0, 0.6692, 0.25]], "relaxed_in": "r²SCAN", "starting_structure": "a calculated one from the Open Quantum Materials Database"}, "values": {"filled_shells": {"Ag 4d": {"electrons_per_atom": 9.9, "centre_eV": -5.2, "lower_mark_eV": -5.7, "upper_mark_eV": -4.6}, "Sn 5s": {"electrons_per_atom": 1.7, "centre_eV": -7.35, "lower_mark_eV": -8.2, "upper_mark_eV": -3.2}, "Sn 5p": {"electrons_per_atom": 4.0, "centre_eV": -1.98, "lower_mark_eV": -4.7, "upper_mark_eV": -0.7}}, "states_at_the_fermi_level_per_eV_per_atom": 0.16, "mean_states_per_eV_per_atom_in_ranges_from_the_fermi_level": {"−1.5 to 0 eV": 0.41, "−0.3 to 0 eV": 0.14, "0 to 0.3 eV": 0.37, "0 to 1.5 eV": 0.63}, "shares_at_the_fermi_level_percent": {"Sr 4d": 51, "Sn 5p": 16, "Ag 4d": 4, "Sn 5s": 2, "the rest": 28}, "states_at_the_fermi_level_per_eV_per_atom_of_its_element": {"Sr 4d": 0.2, "Ag 4d": 0.014, "Sn 5s": 0.013, "Sn 5p": 0.12}}, "ground_state": {"method": "r²SCAN", "program": "our DFT code", "energy_above_hull_meV_per_atom": 10, "magnetic_order": "none"}, "notes_on_the_results": {"notes": ["Within 1.5 eV of the Fermi level the density of states, per eV and atom and averaged over about 0.1 eV, is highest (1.10) at +1.35 eV. Within 1.5 eV of the Fermi level it is lowest (0.13) at −0.05 eV."]}, "run_times": {"this_property": ["Our DFT code, r²SCAN single point with density of states, 2 runs (10 atoms, 196 k-points, 1,352-point k-mesh for the density of states): 50 to 52 s each on 16 vCPUs (AMD EPYC).", "Of these, the runs added for the analysis of the shells (methods run: r²SCAN) used 14 vCPU-minutes.", "Of these, the runs added for the analysis of the Fermi level (methods run: r²SCAN) used 13 vCPU-minutes.", "A calculation may also rest on runs that weren't added for it."]}}